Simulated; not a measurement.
{"formula": "MnH2S2", "space_group": "C2/m", "property": "band gap", "method": {"name": "HSE06, without phonons or spin–orbit coupling", "program": "dft", "known_error": "In our tests on 44 magnetic insulators of 3d metals, HSE06 missed the measured gap, mostly an edge of absorption, by 0.7 eV on average, and was usually too wide."}, "notes": ["Whether the gap is direct is judged in the zone of the magnetic cell, which is 4 times as large as the crystal's primitive cell and folds its bands.", "HSE06 can hold up moments and open a false gap in a compound that is really a metal, as many with one d electron or a mixed valence are.", "The remaining notes are on the crystal's structure and ground state.", "A non-collinear magnetic order, of which none was calculated, may be lower.", "r²SCAN+rVV10 can choose the wrong magnetic order, or give one to a crystal that really has none."], "caution": "The crystal's structure or ground state is in some doubt; see the notes after the results.", "values": {"band_gap_eV": 0.96, "gap_type": "indirect", "least_direct_gap_eV": 1.27}, "structure": {"cell": {"a": 5.735, "b": 3.338, "c": 8.382, "beta": 90.98}, "sites": [["Mn", "2a", 0, 0, 0], ["H", "4i", 0.0511, 0, 0.5281], ["S", "4i", 0.3306, 0, 0.8419]], "relaxed_in": "r²SCAN+rVV10", "starting_structure": "a calculated one from the Alexandria database"}, "ground_state": {"method": "r²SCAN+rVV10", "program": "dft", "energy_above_hull_meV_per_atom": 79, "band_gap_eV": 0.59, "magnetic_order": "antiferromagnetic"}, "notes_on_the_results": {"notes": ["The remaining notes are on the crystal's structure and ground state.", "In its magnetic order, a distortion shifts atoms by up to 0.03 Å, which is averaged out in the structure that is given."]}, "run_times": {"this_property": ["HSE06 single point with band energies, 2 runs (20 atoms, 24 k-points, bands at 6 k-points, spin-polarised): 50 s to 1.7 min each on 16 vCPUs (Intel Xeon).", "PBEsol+U single point, 6 runs (20 atoms, 10 k-points, spin-polarised): 5 to 20 s each on 4 vCPUs (Intel Xeon), summing to 56 s.", "PBEsol+U search for the lowest filling of the orbitals (20 atoms, 10 k-points, spin-polarised, light settings): 14 s on 4 vCPUs (Intel Xeon).", "Together these used 45 vCPU-minutes."]}}